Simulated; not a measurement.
{"formula": "NaTi2O4", "space_group": "Pnma", "property": "band gap", "method": {"name": "HSE06, without phonons or spin–orbit coupling", "program": "dft", "known_error": "In our tests HSE06 and r²SCAN disagreed on which magnets are half-metals, as on Co₂MnSi and Co₂FeSi, and we have no test of one spin's gap against measurement."}, "notes": ["HSE06 exaggerates a metal's splitting of the spins, and can make a half-metal of one that really has no such gap, or no moments.", "The calculation keeps the crystal's symmetry, so it could miss a gap that needs orbitals or charges to order, or atoms to pair.", "The remaining notes are on the crystal's structure and ground state.", "A real form can lie above another if it is made at high pressure or temperature. DFT can also misrank two forms, as r²SCAN puts rutile above anatase, and hcp Co above bcc.", "r²SCAN+U can choose the wrong magnetic order, or give one to a crystal that really has none.", "A U can give moments to a compound with one d electron that really has none, as it does the metal SrVO₃, and VO₂, whose ions really pair."], "caution": "The crystal's structure or ground state is in some doubt; see the notes after the results.", "structure": {"cell": {"a": 9.263, "b": 2.957, "c": 10.755}, "sites": [["Na", "4c", 0.2442, 0.25, 0.1519], ["Ti", "4c", 0.0665, 0.25, 0.3894], ["Ti", "4c", 0.0808, 0.25, 0.8953], ["O", "4c", 0.0792, 0.25, 0.5697], ["O", "4c", 0.2888, 0.25, 0.8486], ["O", "4c", 0.3878, 0.25, 0.5215], ["O", "4c", 0.4797, 0.25, 0.2806]], "relaxed_in": "r²SCAN+U (U = 1.4 eV on Ti)", "starting_structure": "a measured one from the Crystallography Open Database"}, "values": {"band_gap_eV": 0.0, "gap_of_one_spin_eV": 4.99, "sizes_of_the_largest_moments_within_atomic_spheres_μB": {"Ti": 0.38}}, "ground_state": {"method": "r²SCAN+U", "program": "dft", "energy_above_hull_meV_per_atom": 7, "band_gap_eV": 0.0, "magnetic_order": "ferromagnetic", "kind_of_order_is_decided_in_this_method": false}, "notes_on_the_results": {"notes": ["It is a half-metal in HSE06: the minority spin has a gap of 4.99 eV, with the Fermi level about 4.0 eV above the gap's lower edge.", "In r²SCAN+U it is a half-metal too.", "The remaining notes are on the crystal's structure and ground state.", "The crystal lies 7 meV per atom above another structure of this formula, one from the Materials Project in space group P2_1/c, which starts out like this one and relaxes to a lower minimum.", "The magnetic order is undecided, since the lowest states are too close to rank with confidence.", "The ground state's Fermi level lies about 1.0 eV above a gap of about 2.3 eV, with 4 electrons between them for every 28 atoms.", "The crystal comes out as a metal with its U, which suits insulators: a U favours moments, and an order of charges or orbitals that would open a gap can be missed."]}, "run_times": {"this_property": ["HSE06 single point with band energies (28 atoms, 81 k-points, bands at 13 k-points, spin-polarised): 2.4 min on 16 vCPUs (AMD EPYC).", "HSE06 single point with band energies (28 atoms, 81 k-points, bands at 13 k-points, spin-polarised): 93 s on 32 vCPUs (AMD EPYC).", "PBEsol+U single point, 2 runs (28 atoms, 10 k-points, spin-polarised): 10 to 13 s each on 4 vCPUs (AMD EPYC).", "PBEsol+U search for the lowest filling of the orbitals (28 atoms, 10 k-points, spin-polarised, light settings): 3.2 min on 4 vCPUs (Intel Xeon).", "Together these used 1.7 vCPU-hours."]}}